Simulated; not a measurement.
{"formula": "ZrCuSi", "space_group": "P4/nmm", "property": "plasma frequency and Fermi velocity", "method": {"name": "r²SCAN", "program": "The DFT code and BoltzTraP2 26.3.1", "known_error": "In our tests on 28 metals, its plasma frequencies missed the measured ones by 13% in the median and were mostly too high, most of all in the magnets Fe and FeSn, at 1.7 and 2.6 times the measured."}, "notes": ["BoltzTraP2 interpolated the bands from 216 irreducible k-points. The sums over the Fermi surface are at 300 K, without spin–orbit coupling. The plasma frequency is Drude's, unscreened. All electrons are taken to have one mean free path λ, which isn't calculated. Correlations that make electrons heavier are left out."], "values": {"plasma_frequency_eV": 4.72, "rms_fermi_velocity_1e5_m_per_s": 6.12, "resistivity_times_mean_free_path_1e-16_ohm_m2": 13.8, "lowest_plasma_frequency_eV": 4.51, "highest_plasma_frequency_eV": 4.81, "resistivity_times_mean_free_path_along_best_axis_1e-16_ohm_m2": 13.7, "resistivity_times_mean_free_path_along_worst_axis_1e-16_ohm_m2": 13.9}, "structure": {"origin_choice": 2, "cell": {"a": 3.756, "c": 6.624}, "sites": [["Zr", "2c", 0.25, 0.25, 0.3468], ["Cu", "2a", 0.75, 0.25, 0], ["Si", "2c", 0.25, 0.25, 0.7679]], "relaxed_in": "r²SCAN", "starting_structure": "a calculated one from the Alexandria database"}, "ground_state": {"method": "r²SCAN", "program": "dft", "energy_above_hull_meV_per_atom": 0, "magnetic_order": "none"}, "notes_on_the_results": {"notes": ["The plasma frequency is 4.81 eV in the ab plane and 4.51 along c, with a root mean square of 4.72. On their own k-mesh, these sums have 0.35 states per eV and atom at the Fermi level.", "The resistivity times λ is 13.9 × 10⁻¹⁶ Ω m² in the ab plane and 13.7 along c, with a harmonic mean of 13.8."]}, "run_times": {"this_property": ["r²SCAN single point with band energies, 3 runs (6 atoms, 486 k-points): from 9 s (bands at 84 k-points) to 20 s (bands at 320 k-points) on 4 vCPUs (AMD EPYC), summing to 44 s.", "BoltzTraP2, band interpolation and Boltzmann transport, 2 runs (6 atoms, 3 bands): 3 s (84 irreducible k-points) and 4 s (216 irreducible k-points) on 4 vCPUs (AMD EPYC).", "Together these used 3.4 vCPU-minutes."]}}